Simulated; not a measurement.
{"formula": "Eu2Te4O11", "space_group": "C2/c", "property": "relaxed structure and formation energy", "method": {"name": "r²SCAN", "program": "dft", "known_error": "On oxides and halides in our tests, it missed measured formation enthalpies by 0.07 eV per atom and volumes by 1% on average. Its competing phases and elements may have used any of our builds. Put on one zero, their energies agreed within 0.13 meV per atom in nine of ten, but about one magnetic run in fifty ended in another state."}, "notes": ["A learned potential took the relaxation's first steps, and DFT finished it. No distortion of lower symmetry was looked for, except any that an order of spins or orbitals brings, so the crystal may be unstable against one.", "The values with spin–orbit coupling rest on a further run, with no atom moved and the spins started along c. All the others leave it out.", "The hull is built from a list of measured and predicted phases of these elements, in the same method. Most of those were relaxed by a learned potential and then loosely by DFT, which in a few left the potential's cell as it was.", "A label such as Te1 counts that element's sites, in the structure's order.", "Our list of phases has no other structure of this formula, so none was compared.", "r²SCAN puts Eu's filled 4f levels too high, which narrows the gap of a compound of divalent Eu or closes it, and its volume can be 5% too small. It also binds trivalent Eu too weakly, by about 0.6 eV for each Eu atom beyond its usual error, in our test against measurement.", "Beside the open 4f shell of trivalent Ce, Eu or Yb, the gap in r²SCAN usually opens at the 4f levels, and was 4 to 8 times too narrow in our tests on five oxides.", "r²SCAN can choose the wrong magnetic order, or give one to a crystal that really has none."], "caution": "Some of these results are doubtful; see the notes after them.", "structure": {"cell": {"a": 12.555, "b": 5.208, "c": 16.286, "beta": 105.61}, "sites": [["Eu", "8f", 0.1189, 0.2462, 0.0373], ["Te", "8f", 0.1193, 0.2222, 0.6998], ["Te", "8f", 0.1312, 0.2214, 0.3745], ["O", "4e", 0, 0.6486, 0.25], ["O", "8f", 0.023, 0.0866, 0.5988], ["O", "8f", 0.0715, 0.3873, 0.4537], ["O", "8f", 0.1473, 0.4495, 0.1694], ["O", "8f", 0.2087, 0.0386, 0.9463], ["O", "8f", 0.2461, 0.0657, 0.6263]], "relaxed_in": "r²SCAN", "before_relaxation": {"source": "a measured one from the Crystallography Open Database", "space_group": "C2/c", "cell": {"a": 12.524, "b": 5.163, "c": 16.161, "beta": 106.07}, "sites": [["Eu", "8f", 0.119, 0.246, 0.0372], ["Te", "8f", 0.1208, 0.2268, 0.7015], ["Te", "8f", 0.1287, 0.2224, 0.3726], ["O", "4e", 0, 0.6459, 0.25], ["O", "8f", 0.0256, 0.0894, 0.5986], ["O", "8f", 0.0703, 0.3854, 0.4539], ["O", "8f", 0.1484, 0.4439, 0.1709], ["O", "8f", 0.2075, 0.0413, 0.9446], ["O", "8f", 0.2497, 0.0619, 0.629]]}}, "values": {"formation_energy_eV_per_atom": -1.776, "energy_above_hull_meV_per_atom": 0, "cohesive_energy_eV_per_atom": 4.41, "band_gap_eV": 0.36, "gap_is_direct": false, "least_direct_gap_eV": 0.38, "density_g_per_cm3": 6.41, "volume_Å3_per_atom": 15.08, "magnetic_order": "ferromagnetic", "kind_of_order_is_decided_in_this_method": false, "net_moment_μB_per_formula_unit": 12.0, "formation_energy_with_spin_orbit_eV_per_atom": -1.772, "band_gap_with_spin_orbit_eV": 0.38, "dimensions_of_bonding": 3, "is_polar": false, "nearest_neighbours_Å": {"Te–O": 1.84, "Eu–O": 2.33}, "neighbours": {"Eu": "8 O at 2.33 to 2.58 Å", "Te1": "4 O (3 at 1.84 to 2.01 and 1 at 2.38 Å)", "Te2": "3 O (1 at 1.87, 1 at 1.88 and 1 at 1.90 Å) [TeO₃ trigonal pyramid]", "O1": "2 Te at 2.01 Å (141° apart)", "O2, O3 and O5": "1 Te at 1.87 to 1.90 Å and 2 Eu at 2.33 to 2.58 Å", "O4": "1 Te at 1.84 Å and 1 Eu at 2.34 Å", "O6": "2 Te at 1.90 and 2.38 Å and 1 Eu at 2.46 Å"}, "shortest_distances_of_other_pairs_Å": {"Eu–Eu": 3.8}, "lowest_mixture_of_other_formulas": [{"formula": "Eu2Te5O13", "space_group": "P-1", "share_of_atoms": 0.894, "formation_energy_eV_per_atom": -1.671, "structure_is_by_analogy": true}, {"formula": "Eu3TeO7", "space_group": "Cmcm", "share_of_atoms": 0.103, "formation_energy_eV_per_atom": -2.638, "structure_is_by_analogy": true}, {"formula": "Te", "share_of_atoms": 0.002}], "energy_above_that_mixture_meV_per_atom": -9}, "measured": ["Measured at an unlisted temperature: a = 12.524 Å, b = 5.163 Å, c = 16.161 Å and β = 106.07° (Zeitschrift für Naturforschung B 59, 882, 2004; COD 7222544). The relaxed volume is 2.1% larger. In the measured cell, the relaxed fractional coordinates put every atom within 0.06 Å of its measured place.", "Measured: volume 14.77 Å³/atom (diffraction)."], "notes_on_the_results": {"notes": ["Another state ties with parallel spins, which are shown by convention.", "The lowest orders that were compared lie within 1 meV per magnetic atom of each other, so in this method the crystal would order only below about 10 K, if at all, unless other pairs of spins couple more strongly.", "Through its 8 O, Eu shares edges with 3 Eu and 1 Te, and corners with 7 Te. Through its 4 O, Te1 shares an edge with 1 Eu, and corners with 2 Eu and 2 Te (Te–O–Te 117 to 141°). Through its 3 O, Te2 shares corners with 5 Eu and 1 Te (Te–O–Te 117°).", "The formation energy is relative to distorted bcc Eu (antiferromagnetic in r²SCAN), trigonal Te and O₂ molecules.", "The relaxed crystal is itself among the listed phases, one from the Materials Project, and the Materials Project or the COD lists a sample in its space group.", "Its Eu has a moment of about 6 μB, which marks it as trivalent, or nearly so. The real trivalent ion has no moment in its ground state, since its orbital moment, which is left out here, cancels its spin. r²SCAN also puts its one empty majority-spin 4f level at or just above the Fermi level, which closes any real gap or makes it far too narrow.", "The magnetic order is undecided, since the lowest states are too close to rank with confidence.", "The gap depends on the order: in r²SCAN and on the same k-points, another state, with opposed spins and no net moment, has a gap that is 0.06 eV wider.", "The band gap is indirect, from Γ to the zone-boundary point k = (0.5, 0.5, 0). Both edges of the gap belong to the majority spin. The least direct gap within one spin lies at Γ. Here k is in the reciprocal axes of the conventional cell.", "Spin–orbit coupling changes the gap by at most a third, and on average narrows the direct gaps by under a third of the least one, so the bands are taken not to be inverted by it. Its band edges weren't searched for again with spin–orbit coupling, so its gap with that may be too wide."]}, "run_times": {"relaxation_and_ground_state": ["The learned potential PET-OMat, first guess at the structure, which DFT may not use (34 atoms): 16 s on 4 vCPUs (AMD EPYC).", "r²SCAN single point, 20 runs (spin-polarised): from 23 s (34 atoms, 48 k-points, light settings) to 3.2 min (34 atoms, 120 k-points) on 16 vCPUs (AMD EPYC), summing to 17 min.", "r²SCAN relaxation (34 atoms, 48 k-points, spin-polarised, 8 steps): 86 s on 16 vCPUs (AMD EPYC).", "r²SCAN single point with band energies, 3 runs (34 atoms, spin-polarised): from 34 s (30 k-points, bands at 16 k-points) to 2.0 min (120 k-points, bands at 98 k-points) on 16 vCPUs (AMD EPYC), summing to 4.1 min.", "r²SCAN+SOC single point with band energies (34 atoms, 30 k-points, bands at 16 k-points): 1.7 min on 16 vCPUs (AMD EPYC).", "Together these used 6.4 vCPU-hours."]}}